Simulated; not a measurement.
{"formula": "RbIrF6", "space_group": "R-3m", "property": "orbital make-up of the electronic states", "method": {"name": "r²SCAN, with Löwdin's projections of the states", "program": "our DFT code", "known_error": "In our tests on 61 crystals, our DFT code and VASP agreed within 0.05 eV on a centre and 1 point on a share nine times in ten, but another choice of orbitals often changes a share by 10 to 60% of itself, and typically moves a centre by 0.1 eV, or by 0.3 for an early metal's d and 0.7 for a metal's p."}, "notes": ["Our DFT code projects the states on free atoms' orbitals, made orthogonal by Löwdin's method, and our own script averages over energy, so counts and shares are approximate.", "A shell's centre is the mean energy of the middle 80% of its filled states, over all its element's atoms, and its marks are the means around their 10% and 90% points. Its count includes its share of the bonds, so a formally empty shell has one too.", "What a shell has below the lowest energy that is counted, as in the 2s bands of N, O and F, is left out, so its count can be short.", "Energies are from the valence-band top, and states are counted down to −12 eV, or −17 for Rb 4p. A shell may have gaps between its marks, so its centre is a mean and needn't be a level. Weight in a distant band can pull a mark far out, and the centre too.", "The shares of the highest filled and the lowest empty state are means over any states that are degenerate with them. Those within 0.3 eV can differ, since a flatter band nearby can outweigh that state.", "The rest of the states lies in shells that aren't named, such as most elements' outer s, or in no orbital, as between the atoms. Most metals' empty p shells aren't projected on, so their neighbours' counts and shares take in part of that weight.", "These states are calculated without spin–orbit coupling, which would split Ir 5d and Rb 4p.", "The remaining notes are on the crystal's structure and ground state.", "The magnetic orders were compared without spin–orbit coupling, which is strong on Ir, and can change which is lowest.", "r²SCAN can choose the wrong magnetic order, or give one to a crystal that really has none."], "caution": "The crystal's structure or ground state is in some doubt; see the notes after the results.", "values": {"filled_shells": {"Rb 4p": {"electrons_per_atom": 6.0, "centre_eV": -8.55, "lower_mark_eV": -8.6, "upper_mark_eV": -7.8}, "Ir 5d": {"electrons_per_atom": 6.0, "centre_eV": -4.82, "lower_mark_eV": -7.4, "upper_mark_eV": -0.3}, "F 2p": {"electrons_per_atom": 5.5, "centre_eV": -4.23, "lower_mark_eV": -6.8, "upper_mark_eV": -2.6}}, "shares_within_0.3_eV_of_the_valence_band_top_percent": {"Ir 5d": 58, "F 2p": 41, "the rest": 1}, "shares_within_0.3_eV_of_the_conduction_band_bottom_percent": {"Ir 5d": 62, "F 2p": 37, "the rest": 1}, "shares_of_the_highest_filled_state_percent": {"Ir 5d": 58, "F 2p": 41, "the rest": 2}, "shares_of_the_lowest_empty_state_percent": {"Ir 5d": 62, "F 2p": 36, "the rest": 2}}, "structure": {"cell": {"a": 7.763, "c": 7.515}, "sites": [["Rb", "3a", 0, 0, 0], ["Ir", "3b", 0, 0, 0.5], ["F", "18h", 0.1149, 0.8851, 0.6448]], "relaxed_in": "r²SCAN", "starting_structure": "a calculated one, made by putting other elements into a structure from the Materials Project or the Crystallography Open Database and relaxing it with the learned potential PET-OMat"}, "ground_state": {"method": "r²SCAN", "program": "our DFT code", "energy_above_hull_meV_per_atom": 0, "magnetic_order": "antiferromagnetic"}, "notes_on_the_results": {"notes": ["The highest energy at which Rb 4p holds most of the states is −8.47 eV, and the next band begins 0.95 eV above that.", "The remaining notes are on the crystal's structure and ground state.", "Without a U, the gap in r²SCAN of a compound with moments on an open d shell can be several times too narrow.", "By the formula's charges, its Ir has four 5d electrons, and in an octahedron spin–orbit coupling usually leaves such an ion with no moment (J = 0). So the real crystal may well have no moments on Ir, and no order of them. In our tests K₂OsBr₆ and Ba₂YIrO₆ kept their moments even with the coupling, though both are really non-magnetic (Warzanowski et al., doi:10.1103/PhysRevB.108.125120, 2023; and Hammerath et al., arXiv:1707.06027, 2017)."]}, "run_times": {"this_property": ["Our DFT code, r²SCAN single point with density of states (16 atoms, 5×5×5 k-mesh, 9×9×9 k-mesh for the density of states, spin-polarised): 29 s on 16 vCPUs (Intel Xeon)."]}}